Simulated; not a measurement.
{"property": "binding energies and charge levels of a defect pair", "host": "wurtzite GaN", "formula": "GaN", "space_group": "P6_3mc", "defect": "Mn on a site of Ga next to Si on a site of Ga", "symbol": "Mn_Ga–Si_Ga", "method": "The defects' values and the gaps are calculated by DFT, and not measured. The main ones are the hybrid HSE06's, with r²SCAN's beside them where those were obtained. The program is the DFT code, a plane-wave PAW code, at 420 eV, with one mean-value k-point in each supercell. In every functional the cell is held at r²SCAN's lattice, and the host's sites and the distances between them are r²SCAN's. At each charge r²SCAN relaxed many starts in the small cell (sites, bonds made or broken, spins and random moves), and the best of those in the main cell. HSE06 then relaxed the best few at the charges that might be stable, with further starts where a carrier might settle on one atom. Charged cells have Kumagai and Oba's correction (Phys. Rev. B 89, 195205), by our own code, with the static permittivity. Band edges are the perfect crystal's in the same functional, a hybrid's from a coarse mesh plus r²SCAN's change to a fine one, and they aren't shifted to the measured gap. As a check of the size, r²SCAN's lowest structures were relaxed again in the large cell. There is no spin–orbit coupling, dispersion term or vibrational energy. Each run's spin is collinear and fixed. Open shells with no net spin were tried only on dangling bonds in a covalent crystal, or where some moments had turned over by themselves. Holes on separate anions were mostly tried only with parallel spins, so their net spin is undecided.", "known_error": "Against 60 measured levels of pairs, most of them in Si and none a deep one in an oxide, this method's HSE06 missed by 0.09 eV on average and by at most 0.42, so close levels or spins may be in the wrong order, and 14 of the 60 came out metastable or at or beyond a band's edge. Against 18 measured binding energies HSE06 missed by 0.21 eV on average and by at most 0.74, nearly always binding too strongly. Other functionals' values weren't checked against measurements. Levels in wide-gap oxides and nitrides are probably less sure, since they move with the share of exact exchange. The large cell moved about 95% of r²SCAN's levels and bindings by 0.09 eV or less, though it tends to move a layered host's further. Searching 61 defects again, with three times the random moves, found a lower state in HSE06 for 5 of them, by 0.2 to 0.5 eV, and at 7 of 183 stable charges.", "definitions": "The two parts are nearest neighbours of their kinds of site, and an interstitial lies beside its partner or on an atom beside it. A binding energy is the separate parts' energy less the pair's, so it's positive where they attract. At a fixed charge the parts share it in the cheapest way that their counted states allow, which may leave a hole (h⁺) or an electron (e⁻) to the crystal. At a given Fermi level each has its own stable charge, and electrons come and go at that level. A neutral defect is the lowest of its neutral state and its charged ones with their carriers given to the crystal, at the band's edge or self-trapped. Each charge has the lowest sites, shape and spin that were found for it, so a level may join states on unlike sites. Levels are thermodynamic. Stable charges, structures and unlabelled values are HSE06's. A level at or just beyond an edge is of a localised state, and may lie inside the real gap, above all where HSE06's is too narrow. Another functional's values are for the same charges, from its own valence band, and may lie outside its own gap. They're left out where no such state was obtained in it, or its lowest isn't counted. A state isn't counted if a carrier has over 30% of its weight spread on the far half of the atoms, so shallow, hydrogen-like levels are missing, and such a donor or acceptor shows as charged across the gap. Nor is one in which the host breaks down at an extreme charge, by joining its anions with more holes than the parts bring or by further atoms leaving their sites, though most that have a milder charge's shape do count, as do most pairs with v_O at +2. Such states weren't searched in full. A state's energy is its cell's less the perfect cell's, with its electrons exchanged at the valence band's top and no reservoir for its atoms. Its nearest atoms are in Å from its middle. An atom's moment is the spin in its share of the cell, which can be a neighbour's dangling bond's. A small v is a vacancy.", "notes_with_values_in_HSE06_unless_they_name_another_method": [], "band_gap_eV": {"HSE06": 3.2, "r2SCAN": 2.35}, "binding_energies": {"at_fixed_charge": [{"reaction": "Mn_Ga(+1) + Si_Ga(+1) → Mn_Ga–Si_Ga(+2)", "binding_eV": {"HSE06": -0.26, "r2SCAN": -0.28, "r2SCAN_in_the_large_cell": -0.26}}, {"reaction": "Mn_Ga(0) + Si_Ga(+1) → Mn_Ga–Si_Ga(+1)", "binding_eV": {"HSE06": 0.18, "r2SCAN": 0.18, "r2SCAN_in_the_large_cell": 0.18}}, {"reaction": "Mn_Ga(-1) + Si_Ga(+1) → Mn_Ga–Si_Ga(0)", "binding_eV": {"HSE06": 0.59, "r2SCAN": 0.58, "r2SCAN_in_the_large_cell": 0.57}}], "by_fermi_level_in_HSE06": [{"fermi_level": "the valence band's top", "reaction": "Mn_Ga(+2) + Si_Ga(+1) + e⁻ → Mn_Ga–Si_Ga(+2)", "binding_eV": {"HSE06": -0.7}}, {"fermi_level": "mid-gap", "reaction": "Mn_Ga(0) + Si_Ga(+1) + e⁻ → Mn_Ga–Si_Ga(0)", "binding_eV": {"HSE06": 0.59}}, {"fermi_level": "the conduction band's bottom", "reaction": "Mn_Ga(-1) + Si_Ga(+1) → Mn_Ga–Si_Ga(0)", "binding_eV": {"HSE06": 0.59}}], "between_neutral_defects_in_HSE06": {"binding_eV": {"HSE06": 2.18}, "with_their_carriers_in_the_crystal": ["Si_Ga(+1)"]}}, "stable_charges_in_HSE06": [2, 1, 0], "charge_transition_levels": [{"transition": "(+2/+1)", "above_valence_band_eV": {"HSE06": 0.42, "r2SCAN": 0.35, "r2SCAN_in_the_large_cell": 0.37}, "below_conduction_band_in_HSE06_eV": 2.78}, {"transition": "(+1/0)", "above_valence_band_eV": {"HSE06": 1.19, "r2SCAN": 1.02, "r2SCAN_in_the_large_cell": 1.03}, "below_conduction_band_in_HSE06_eV": 2.0}], "parts_alone": {"Mn_Ga": {"stable_charges_in_HSE06": [2, 1, 0, -1], "charge_transition_levels": [{"transition": "(+2/+1)", "above_valence_band_eV": {"HSE06": 0.44, "r2SCAN": 0.38, "r2SCAN_in_the_large_cell": 0.4}, "below_conduction_band_in_HSE06_eV": 2.76}, {"transition": "(+1/0)", "above_valence_band_eV": {"HSE06": 0.86, "r2SCAN": 0.81, "r2SCAN_in_the_large_cell": 0.8}, "below_conduction_band_in_HSE06_eV": 2.34}, {"transition": "(0/-1)", "above_valence_band_eV": {"HSE06": 1.6, "r2SCAN": 1.42, "r2SCAN_in_the_large_cell": 1.41}, "below_conduction_band_in_HSE06_eV": 1.6}]}, "Si_Ga": {"stable_charges_in_HSE06": [1], "charge_transition_levels": []}}, "states": [{"method": "HSE06", "charge": 3, "stable_for_fermi_levels_eV": null, "net_spin_μB": 2, "structure": "One Si lies on a 4-fold site of Ga, with 4 N at 1.76 to 1.86 Å. One Mn lies on a 4-fold site of Ga, with 4 N at 1.79 to 1.88 Å. Those two atoms are 3.16 Å apart. Its largest moments, in μB, are 2.22 on Mn.", "energy_eV": {"HSE06": 3030.509}, "of_which_Kumagai_Oba_correction_eV": 1.383}, {"method": "HSE06", "charge": 2, "stable_for_fermi_levels_eV": [0.0, 0.42], "net_spin_μB": 3, "structure": "One Si lies on a 4-fold site of Ga, with 4 N at 1.77 to 1.79 Å. One Mn lies on a 4-fold site of Ga, with 4 N at 1.86 to 2.02 Å. Those two atoms are 3.21 Å apart. Its largest moments, in μB, are 3.10 on Mn and -0.10 on N.", "energy_eV": {"HSE06": 3030.236}, "of_which_Kumagai_Oba_correction_eV": 0.62, "nearest_atoms": ["Si 1.60 0.00 0.01", "Mn -1.60 0.00 -0.01", "N 0.15 -0.83 -0.57", "N 3.05 -0.84 -0.58", "N 1.58 1.68 -0.58", "N 1.58 0.01 1.79", "N -1.63 1.76 -0.59", "N -1.62 0.00 1.85", "N -3.18 -0.85 -0.58"]}, {"method": "HSE06", "charge": 1, "stable_for_fermi_levels_eV": [0.42, 1.19], "net_spin_μB": 4, "structure": "One Mn lies on a 4-fold site of Ga, with 4 N at 1.94 to 2.09 Å. One Si lies on a 4-fold site of Ga, with 4 N at 1.75 to 1.79 Å. Those two atoms are 3.20 Å apart. Its largest moments, in μB, are 3.80 on Mn.", "energy_eV": {"HSE06": 3030.655}, "of_which_Kumagai_Oba_correction_eV": 0.154, "nearest_atoms": ["Mn 0.82 0.47 1.29", "Si -0.82 -0.47 -1.29", "N -0.84 -0.49 0.46", "N -2.26 0.38 -1.88", "N -0.80 -2.15 -1.88", "N 0.65 0.38 -1.85", "N 0.84 0.48 3.23", "N 2.40 -0.51 0.71", "N 0.76 2.34 0.70"], "next_state_found": {"method": "HSE06", "higher_by_eV": {"HSE06": 0.04}, "net_spin_μB": 4, "structure": "One Mn lies on a 4-fold site of Ga, with 4 N at 1.92 to 2.10 Å. One Si lies on a 4-fold site of Ga, with 4 N at 1.76 to 1.79 Å. Those two atoms are 3.22 Å apart. Its largest moments, in μB, are 3.81 on Mn."}}, {"method": "HSE06", "charge": 0, "stable_for_fermi_levels_eV": [1.19, 3.2], "net_spin_μB": 5, "structure": "One Mn lies on a 4-fold site of Ga, with 4 N at 2.06 to 2.13 Å. One Si lies on a 4-fold site of Ga, with 4 N at 1.74 to 1.79 Å. Those two atoms are 3.18 Å apart. Its largest moments, in μB, are 4.54 on Mn.", "energy_eV": {"HSE06": 3031.85}, "of_which_Kumagai_Oba_correction_eV": 0, "nearest_atoms": ["Mn 0.00 -0.92 1.30", "Si 0.00 0.92 -1.30", "N 0.00 1.03 0.44", "N 1.46 1.75 -1.90", "N -1.47 1.75 -1.90", "N 0.00 -0.77 -1.87", "N -1.69 -1.91 0.63", "N 1.69 -1.91 0.63", "N 0.00 -0.94 3.36"]}], "search": {"charges_tried": [-1, 0, 1, 2, 3, 4, 5], "r2SCAN_relaxations_in_the_small_cell": 385, "r2SCAN_relaxations_in_the_main_cell": 20, "HSE06_relaxations": 10}, "host_crystal": {"lattice": "relaxed in r²SCAN", "primitive_cell_Å": ["3.1830 0.0000 0.0000", "-1.5915 2.7566 0.0000", "0.0000 0.0000 5.1833"], "atoms_Å": ["Ga 0.0000 1.8377 0.0001", "Ga 1.5915 0.9189 2.5917", "N 0.0000 1.8377 1.9530", "N 1.5915 0.9189 4.5447"], "static_permittivity_in_r2SCAN_xx_yy_zz": [9.6, 9.6, 10.6], "supercells": {"small": {"atoms": 72, "nearest_image_Å": 9.9}, "main": {"atoms": 156, "nearest_image_Å": 12.6, "matrix": [[3, -1, 1], [-2, -3, 2], [1, -2, -2]], "k_point": [0.23, 0.27, 0.25]}, "large": {"atoms": 312, "nearest_image_Å": 16.4}}}, "run_times": ["search of many r²SCAN relaxations, four at a time, in the small cell, 10 runs (72 atoms): 704 to 2,813 s each on 16 vCPUs (AMD EPYC, Intel Xeon).", "r²SCAN relaxation, in the main cell, 25 runs: 49 to 610 s each on 8 vCPUs (AMD EPYC).", "HSE06 band edges, in the primitive cell (4 atoms): 11 s on 32 vCPUs (AMD EPYC).", "r²SCAN band edges, in the primitive cell, 2 runs (4 atoms): 6 to 9 s each on 32 vCPUs (AMD EPYC).", "HSE06 relaxation, in the main cell, 11 runs: 6 to 28 s each on one H100.", "r²SCAN relaxation, in the large cell: 58 s on 32 vCPUs (AMD EPYC).", "r²SCAN relaxation, in the large cell, 3 runs: 8 to 11 s each on one H100."]}